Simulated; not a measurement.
{"formula": "Mg5TaIr6", "space_group": "Immm", "property": "relaxed structure and formation energy", "method": {"name": "r²SCAN", "program": "our DFT code", "known_error": "On alloys and other crystals with few anions or none in our tests, it missed measured formation enthalpies by 0.05 eV per atom and volumes by 1.5% on average. Its competing phases and elements may have used any of our builds. Put on one zero, their energies agreed within 0.13 meV per atom in nine of ten, but about one magnetic run in fifty ended in another state."}, "notes": ["A learned potential took the relaxation's first steps, and DFT finished it. No distortion of lower symmetry was looked for, except any that an order of spins or orbitals brings, so the crystal may be unstable against one.", "The values with spin–orbit coupling rest on a further run, with no atom moved. All the others leave it out. In our tests on six compounds, our DFT code and VASP differed by 0.01 eV per atom on average in the coupling's effect on the formation energy.", "The hull is built from a list of measured and predicted phases of these elements, in the same method. Most of those were relaxed by a learned potential and then loosely by DFT, which in a few left the potential's cell as it was.", "In our tests the cohesive energies of 22 transition metals missed by 0.4 eV per atom on average, and a compound carries its elements' errors in proportion.", "The states at the Fermi level are averaged over about 0.1 eV.", "A label such as Mg1 counts that element's sites, in the structure's order.", "The formation energy is relative to hcp Mg, bcc Ta and fcc Ir.", "Our list of phases has no other structure of this formula, so none was compared."], "values": {"formation_energy_eV_per_atom": -0.527, "energy_above_hull_meV_per_atom": 18, "cohesive_energy_eV_per_atom": 5.46, "band_gap_eV": 0.0, "states_at_fermi_level_per_eV_per_atom": 0.33, "unenhanced_sommerfeld_coefficient_mJ_per_K2_per_mol_of_atoms": 0.78, "density_g_per_cm3": 13.49, "volume_Å3_per_atom": 14.93, "magnetic_order": "none", "formation_energy_with_spin_orbit_eV_per_atom": -0.508, "band_gap_with_spin_orbit_eV": 0.0, "states_at_fermi_level_with_spin_orbit_per_eV_per_atom": 0.34, "dimensions_of_bonding": 3, "is_polar": false, "nearest_neighbours_Å": {"Ta–Ir": 2.65, "Mg–Ir": 2.67}, "neighbours": {"Mg1": "8 Ir (4 at 2.67 and 4 at 2.70 Å), 4 Mg at 3.10 Å and 2 Ta at 3.12 Å", "Mg2": "8 Ir (4 at 2.68, 2 at 2.69 and 2 at 2.70 Å), 4 Mg (2 at 3.06 and 2 at 3.12 Å) and 2 Ta at 3.12 Å", "Mg3": "8 Ir at 2.70 Å and 6 Mg (2 at 3.06, 2 at 3.10 and 2 at 3.12 Å)", "Ta": "8 Ir (4 at 2.65 and 4 at 2.68 Å) and 6 Mg at 3.12 Å", "Ir1": "2 Ta at 2.68 Å, 6 Mg at 2.70 Å and 6 Ir (5 at 3.07 and 1 at 3.16 Å)", "Ir2": "1 Ta at 2.65 Å, 7 Mg at 2.67 to 2.70 Å and 6 Ir at 3.07 to 3.15 Å"}, "lowest_mixture_of_other_formulas": [{"formula": "Mg3TaIr4", "space_group": "P4/mmm", "share_of_atoms": 0.667, "formation_energy_eV_per_atom": -0.618, "structure_is_from": "Alexandria"}, {"formula": "MgIr", "space_group": "Cmce", "share_of_atoms": 0.333, "formation_energy_eV_per_atom": -0.401, "structure_is_from": "the Materials Project"}], "energy_above_that_mixture_meV_per_atom": 18}, "structure": {"cell": {"a": 4.383, "b": 6.235, "c": 13.113}, "sites": [["Mg", "2a", 0, 0, 0], ["Mg", "4i", 0, 0, 0.3303], ["Mg", "4j", 0.5, 0, 0.1672], ["Ta", "2d", 0.5, 0, 0.5], ["Ir", "4h", 0, 0.2464, 0.5], ["Ir", "8l", 0, 0.2522, 0.1642]], "relaxed_in": "r²SCAN", "before_relaxation": {"source": "a calculated one from the Alexandria database", "space_group": "Immm", "cell": {"a": 4.422, "b": 6.292, "c": 13.228}, "sites": [["Mg", "2a", 0, 0, 0], ["Mg", "4i", 0, 0, 0.3297], ["Mg", "4j", 0.5, 0, 0.1675], ["Ta", "2d", 0.5, 0, 0.5], ["Ir", "4h", 0, 0.2456, 0.5], ["Ir", "8l", 0, 0.2524, 0.1635]]}}, "notes_on_the_results": {"notes": ["The relaxed crystal is itself among the listed phases, one from Alexandria.", "No lower state came from starting with parallel spins."]}, "run_times": {"relaxation_and_ground_state": ["The learned potential PET-MAD, first guess at the structure, which DFT may not use (12 atoms): 15 s on 4 vCPUs (AMD EPYC).", "Our DFT code, r²SCAN single point, 5 runs (12 atoms): from 10 s (200 k-points, light settings) to 23 s (480 k-points) on 4 vCPUs (AMD EPYC), summing to 81 s.", "Our DFT code, r²SCAN relaxation, 2 runs (12 atoms): 11 s (192 k-points, 5 steps) and 15 s (480 k-points, 4 steps) on 16 vCPUs (AMD EPYC).", "Our DFT code, r²SCAN single point with band energies (12 atoms, 243 k-points, bands at 220 k-points): 14 s on 16 vCPUs (AMD EPYC).", "Our DFT code, r²SCAN single point with density of states (12 atoms, 135 k-points, 1,080-point k-mesh for the density of states): 14 s on 16 vCPUs (AMD EPYC).", "Our DFT code, r²SCAN+SOC single point with density of states (12 atoms, 135 k-points, 1,080-point k-mesh for the density of states): 37 s on 16 vCPUs (AMD EPYC).", "Together these used 31 vCPU-minutes."]}}